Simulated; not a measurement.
{"formula": "RbAuH2", "space_group": "I4/mcm", "property": "orbital make-up of the electronic states", "method": {"name": "r²SCAN, with Löwdin's projections of the states", "program": "our DFT code", "known_error": "In our tests on 61 crystals, our DFT code and VASP agreed within 0.05 eV on a centre and 1 point on a share nine times in ten, but another choice of orbitals often changes a share by 10 to 60% of itself, and typically moves a centre by 0.1 eV, or by 0.3 for an early metal's d and 0.7 for a metal's p."}, "notes": ["Our DFT code projects the states on free atoms' orbitals, made orthogonal by Löwdin's method, and our own script averages over energy, so counts and shares are approximate.", "A shell's centre is the mean energy of the middle 80% of its filled states, over all its element's atoms, and its marks are the means around their 10% and 90% points. Its count includes its share of the bonds, so a formally empty shell has one too.", "Energies are from the valence-band top, and states are counted down to −12 eV, or −17 for Rb 4p. A shell may have gaps between its marks, so its centre is a mean and needn't be a level. Weight in a distant band can pull a mark far out, and the centre too.", "The shares of the highest filled and the lowest empty state are means over any states that are degenerate with them. Those within 0.3 eV can differ, since a flatter band nearby can outweigh that state.", "These states are calculated without spin–orbit coupling, which would split Au 5d and Rb 4p.", "The remaining notes are on the crystal's structure and ground state.", "The gap in r²SCAN is typically 20 to 30% too narrow, by our tests."], "caution": "Some of these results are doubtful; see the notes after them.", "values": {"filled_shells": {"Rb 4p": {"electrons_per_atom": 6.0, "centre_eV": -10.37, "lower_mark_eV": -10.6, "upper_mark_eV": -10.2}, "Au 5d": {"electrons_per_atom": 9.7, "centre_eV": -2.38, "lower_mark_eV": -4.1, "upper_mark_eV": -1.7}, "H 1s": {"electrons_per_atom": 1.4, "centre_eV": -2.78, "lower_mark_eV": -5.9, "upper_mark_eV": -0.7}}, "shares_within_0.3_eV_of_the_valence_band_top_percent": {"H 1s": 29, "Au 5d": 28, "the rest": 43}, "shares_within_0.3_eV_of_the_conduction_band_bottom_percent": {"H 1s": 1, "Au 5d": 1, "the rest": 98}, "shares_of_the_highest_filled_state_percent": {"H 1s": 29, "Au 5d": 28, "the rest": 43}, "shares_of_the_lowest_empty_state_percent": {"the rest": 100}}, "structure": {"cell": {"a": 6.388, "c": 7.652}, "sites": [["Rb", "4a", 0, 0, 0.25], ["Au", "4d", 0, 0.5, 0], ["H", "8h", 0.1824, 0.6824, 0]], "relaxed_in": "r²SCAN", "starting_structure": "a calculated one, made by putting other elements into a structure from the Materials Project or the Crystallography Open Database and relaxing it with the learned potential PET-OMat"}, "ground_state": {"method": "r²SCAN", "program": "our DFT code", "energy_above_hull_meV_per_atom": 0, "magnetic_order": "none"}, "notes_on_the_results": {"notes": ["The highest energy at which Rb 4p holds most of the states is −10.09 eV, and the next band begins 3.80 eV above that.", "The rest of the states lies in shells that aren't named, such as most elements' outer s, or in no orbital, as between the atoms. At the valence-band top and conduction-band bottom it is so large that the named shells are a poor description. Most metals' empty p shells aren't projected on, so their neighbours' counts and shares take in part of that weight.", "The remaining notes are on the crystal's structure and ground state.", "Learned potentials relaxed some other structures of this formula and put them higher, and DFT didn't calculate them, so one may still be lower."]}, "run_times": {"this_property": ["Our DFT code, r²SCAN single point with density of states (8 atoms, 6×6×6 k-mesh, 12×12×12 k-mesh for the density of states): 12 s on 16 vCPUs (Intel Xeon)."]}}